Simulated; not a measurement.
{"formula": "Dy2O3", "space_group": "P-3m1", "property": "effective masses", "method": {"name": "r²SCAN without spin–orbit coupling or phonons, as the bare bands' conductivity masses, averaged over each edge's carriers at 300 K", "program": "Our DFT code and BoltzTraP2 26.3.1", "known_error": "We have no test with 4f electrons in the core, and in our tests against HSE06 with spin–orbit coupling, r²SCAN's mean masses were 8% off for the electrons of 12 semiconductors and 13% off for the holes of nine, which were mostly too light."}, "notes": ["A carrier's mass is the harmonic mean over directions.", "The distance to the next band is the least at one k-point, among the states within 0.1 eV of the edge.", "Real 4f levels, which are left out, can lie within the gap, and then take the place of a band edge.", "The remaining notes are on the crystal's structure and ground state.", "Dy is calculated as trivalent, with its 4f electrons held in the core, so their moment and levels are left out. Its PAW file is pslibrary's, regenerated with an added f projector that was set by agreement with VASP.", "The gap in r²SCAN is usually too narrow, but the 4f levels that are left out, above all Pr's and Tb's, can really lie inside a wide gap, and make the real one narrower still."], "caution": "The crystal's structure or ground state is in some doubt; see the notes after the results.", "structure": {"cell": {"a": 3.656, "c": 5.808}, "sites": [["Dy", "2d", "1/3", "2/3", 0.2491], ["O", "1a", 0, 0, 0], ["O", "2d", "1/3", "2/3", 0.6459]], "relaxed_in": "r²SCAN", "starting_structure": "a calculated one from the Open Quantum Materials Database"}, "values": {"electron_mass_mₑ": 0.81, "electron_masses_by_direction_mₑ": {"in the ab plane": 0.74, "along c": 1.0}, "electron_density_of_states_mass_mₑ": 1.3, "effective_density_of_conduction_states_at_300_K_per_cm3": 3.6e+19, "conduction_bottom_at": "K", "distance_to_the_next_conduction_band_eV": 1.64, "hole_mass_mₑ": 1.2, "hole_masses_by_direction_mₑ": {"in the ab plane": 1.8, "along c": 0.72}, "hole_density_of_states_mass_mₑ": 1.2, "effective_density_of_valence_states_at_300_K_per_cm3": 3.3e+19, "valence_top_at": "Γ", "distance_to_the_next_valence_band_eV": 0.39}, "ground_state": {"method": "r²SCAN", "program": "our DFT code", "energy_above_hull_meV_per_atom": 44, "magnetic_order_without_4f_moments": "none"}, "notes_on_the_results": {"notes": ["The remaining notes are on the crystal's structure and ground state.", "The crystal lies 44 meV per atom above another structure of this formula, one from the Materials Project in space group Ia-3."]}, "run_times": {"this_property": ["Our DFT code, r²SCAN single point with band energies, 5 runs (5 atoms, 196 k-points): from 4 s (bands at 94 k-points) to 5 s (bands at 320 k-points) on 4 vCPUs (AMD EPYC), summing to 23 s.", "BoltzTraP2, band interpolation and Boltzmann transport (5 atoms, 3 bands, 483 irreducible k-points): 13 s on 4 vCPUs (Intel Xeon).", "Together these used 2.4 vCPU-minutes."]}}